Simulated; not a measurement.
{"subject": "A step of wet etching: the Si–Si bond of SiF₃–SiH₂PH₂, attacked in water by OH⁻, with 3 further water molecules", "context": "The cluster is a free molecule that stands for one site of phosphorus-doped silicon, with no lattice to hold it. The etchant is met in TMAH, KOH and ammonia baths. Clusters and etchants are crossed systematically, so this needn't be a workable etch, and one step's rate isn't a film's etch rate.", "cluster_smiles": "F[Si:1](F)(F)[SiH2:2]P", "etchant_smiles": "[OH-:3]", "numbered_atoms": "1 is the centre, 2 leaves it, and 3 or an atom like it attacks. Protons on N, O, S and halogens are free to move, so the names are of the starting forms.", "total_charge": -1, "method": {"search": "A learned potential (OrbMol-v2), with a correction for the solvent that we fitted to DFT, searched at random for the complexes, intermediates and saddles, with protons passing directly or by way of the other molecules. It kept only paths on which the named etchant breaks the named bond, though a water may bind the centre too, and which leave the cluster's other bonds whole. So an attack by another of the molecules, on another bond or on a capping group may be faster. Most of that search ran on a quicker network that we taught to copy the potential, which then refined the lowest. All structures are closed shells, so no path by way of radicals, or of the solid's own electrons and holes, was searched.", "structures_and_vibrations": "B3LYP-D4 in PySCF, in a C-PCM continuum of water with SMD's radii (but at least 2 Å for metals), then converged the lowest candidates, followed each saddle downhill to both its ends by relaxations in short steps, and gave the vibrations, by differences of its forces. Its basis is def2-SVP on H to F, and def2-TZVP on heavier atoms without the main groups' f functions, with diffuse functions on N, chalcogens and halogens. Every structure, vibration and energy here is from DFT or beyond. ", "energies": "Final energies are single points by PySCF, in the def2-TZVPD basis with density fitting, in SMD's continuum of water at 25 °C, with SMD18's radii for Br and I and at least 2 Å for each metal. Elements past Kr have def2's scalar-relativistic core potentials, and there is no other relativity, no spin–orbit coupling and no counterpoise correction. The second continuum is C-PCM, with 1.2 times the van der Waals radii (1.32 Å for H, and at least 2.4 Å for metals) and no surface tensions. The values in a vacuum are on the same structures. There most ions with two or more negative charges don't bind their last electrons, which only the basis holds in. CCSD(T) is a composite estimate of its basis limit in a vacuum, with ωB97M-V's solvation energy added: Hartree–Fock in quadruple zeta, MP2's correlation extrapolated from triple and quadruple zeta (both by PySCF), and Psi4's DLPNO-CCSD(T) less its local MP2 in triple zeta, with its normal cut-offs, but for a tight one on pairs and looser ones on triples. The bases are jun-cc-pV(n+d)Z for H, B to F and Al to Cl, cc-pwCVnZ for the d block, and aug-cc-pwCVnZ less its highest diffuse shell for the heavier p block, with core potentials from Cu on. The d block's outer cores and the heavier p block's d shells are correlated, and other cores are frozen. On 14 small reactions of ours, the local approximation was 0.014 eV (0.6% of their mean size) from canonical CCSD(T) on average, and at most 0.04 eV (3%), and bound every complex a little too weakly.", "charges_and_bond_orders": "Charges, Wiberg's bond orders (both in intrinsic atomic orbitals) and frontier levels are ωB97M-V's in SMD. Atoms are numbered by their lines in that point's own structure, and angles are in degrees.", "free_energies": "A free energy adds to each method's energy the zero-point and thermal terms of a rigid rotor and harmonic oscillator, with Grimme's free-rotor entropy for soft modes, at 1 mol/L. Each state is the lowest arrangement that was found for it, with no symmetry number or entropy of conformers, so values are for one bond. Changes of conformer and of hydrogen bonds, the moves of protons away from an intermediate's centre or within the reactants' and products' complexes, and a metal's uptake of water are all taken to be fast.", "barriers_and_rates": "The barrier is the largest rise in free energy along the path, from the separate reactants, their complex, or any intermediate that is reached before that rise's top. B3LYP-D4, with estimated thermal terms, judges which minima off the path are so reached. But where such a minimum seemed deep enough to raise the barrier, and its way in lay within about 30 kJ/mol of that top, ωB97M-V at 25 °C settles it for all methods. Every method's barrier is along the path that is lowest by ωB97M-V, which needn't be its own lowest. Rates are Eyring's, with no tunnelling or recrossing. The continuum is that of pure water at 25 °C at every temperature, which is a rough stand-in for a hot or concentrated bath, and its own entropy is counted in the energy. Bringing molecules together costs a gas's entropy here, so a barrier from the separate reactants probably grows too fast with temperature, by roughly 15 kJ/mol in 100 K, and these rates give no reliable activation energy."}, "known_errors": "These calculations missed their check against measurements, in every method. On 31 measured rates of molecules in water, ωB97M-V's barriers are 13 kJ/mol (17%) off on average, which is over a hundredfold in rate. It orders 49 of 53 clearly different pairs of molecules' rates rightly, but its differences are about as far off as the measured ones are large. Against 19 etch rates of Si, Ge and their compounds, each taken as one site's barrier, it's 27 kJ/mol (30%) off, and orders only 16 of 21 clear pairs rightly, so it doesn't predict selectivities. Its 22 activation energies are 30 kJ/mol (51%) too low on average. No molecule tested an oxidation, fluoride's attack on Si, or any bond of Si or Ge but Si–O, and nothing tested HfO₂, ZrO₂, a low-k film or any III–V compound but AlN. For Si–Si and Si–H bonds, ωB97M-V's barriers are 4 kJ/mol (5%) off on average against five etch rates of silicon, in baths with no oxidant. Water's own path also runs in such a bath, so a barrier above water's doesn't mean that this etchant slows the step. In our own tests, three new searches in place of the one, with an earlier and less thorough way of following them up, moved 102 barriers by 4 kJ/mol (6%) on average, 13 of them by over 10, and by at most 26. Converging and vibrating the structures again in a triple-zeta basis on every atom moved 21 smaller cases' barriers by 1.2 kJ/mol (1.4%) on average, and by at most 4. The forces leave out the grid's response. Adding it, on a finer grid, moved 34 structures' free energies by 0.3 kJ/mol on average (0.4% of a typical barrier), and by at most 3.", "separate_reactants": {"about": "The zero of every level is the cluster alone at 1 mol/L, and the etchant together with its waters at 1 mol/L, each in the continuum.", "cluster": {"centre": "Si2", "centre's_charge": 1.68, "centre's_neighbours": [{"atoms": "Si2–Si5", "group": "SiH₂(P), which leaves", "length_ang": 2.33, "bond_order": 0.91, "charge": 0.33}, {"atoms": "Si2–F1", "group": "F", "length_ang": 1.605, "bond_order": 0.64, "charge": -0.58, "hydrogen_bonds_accepted": 0, "angle_from_the_leaving_atom": 113}, {"atoms": "Si2–F3", "group": "F", "length_ang": 1.604, "bond_order": 0.64, "charge": -0.58, "hydrogen_bonds_accepted": 0, "angle_from_the_leaving_atom": 113}, {"atoms": "Si2–F4", "group": "F", "length_ang": 1.605, "bond_order": 0.65, "charge": -0.57, "hydrogen_bonds_accepted": 0, "angle_from_the_leaving_atom": 116}], "highest_filled_eV": -9.61, "lowest_empty_eV": 0.805}, "etchant_with_its_waters": {"molecules": "OH⁻ + 3 H₂O", "highest_filled_eV": -9.85}}, "mechanism": "associative: the centre takes a new group, and the bond breaks afterwards", "lowest_path_found": [{"point": "held point 1", "what": "No lower saddle was found for this part, in which Si2–O8 forms and H17 moves from O8 to O9. In its place this is the structure relaxed with Si2–O8 held apart, from which DFT falls to the bonded side when it's let go.", "force_left_on_that_bond_eV_per_ang": 0.04, "free_energy_at_25_C_kJ_per_mol": {"ωB97M-V": 39.3, "PBE0-D3(BJ)": 44.8, "r²SCAN-D4": 36.3, "LC-ωPBE-D3(BJ)": 44.2, "CCSD(T)": 47.5, "ωB97M-V in C-PCM": 41.5}, "energy_without_thermal_terms_by_ωB97M-V_kJ_per_mol": -27.4, "centre": "Si2", "centre's_charge": 1.64, "centre's_neighbours": [{"atoms": "Si2–Si5", "group": "SiH₂(P), which leaves", "length_ang": 2.323, "bond_order": 0.91, "charge": 0.33}, {"atoms": "Si2–F1", "group": "F", "length_ang": 1.636, "bond_order": 0.59, "charge": -0.6, "hydrogen_bonds_accepted": 0, "angle_from_the_leaving_atom": 104}, {"atoms": "Si2–F3", "group": "F", "length_ang": 1.609, "bond_order": 0.63, "charge": -0.58, "hydrogen_bonds_accepted": 0, "angle_from_the_leaving_atom": 125}, {"atoms": "Si2–F4", "group": "F", "length_ang": 1.615, "bond_order": 0.62, "charge": -0.59, "hydrogen_bonds_accepted": 0, "angle_from_the_leaving_atom": 117}, {"atoms": "Si2–O8", "group": "OH₂", "length_ang": 3.369, "bond_order": 0, "charge": -0.86, "hydrogen_bonds_accepted": 0, "angle_from_the_leaving_atom": 67}]}, {"point": "intermediate 1", "what": "an adduct", "molecules": "Si₂H₅POF₃⁻ + 3 H₂O", "free_energy_at_25_C_kJ_per_mol": {"ωB97M-V": -68.8, "PBE0-D3(BJ)": -62.6, "r²SCAN-D4": -65.2, "LC-ωPBE-D3(BJ)": -66.1, "CCSD(T)": -62.1, "ωB97M-V in C-PCM": -72.7}, "energy_without_thermal_terms_by_ωB97M-V_kJ_per_mol": -146.5, "centre": "Si2", "centre's_charge": 1.66, "centre's_neighbours": [{"atoms": "Si2–Si5", "group": "SiH₂(P), which leaves", "length_ang": 2.35, "bond_order": 0.86, "charge": 0.25}, {"atoms": "Si2–F1", "group": "F", "length_ang": 1.719, "bond_order": 0.48, "charge": -0.66, "hydrogen_bonds_accepted": 0, "angle_from_the_leaving_atom": 91}, {"atoms": "Si2–F3", "group": "F", "length_ang": 1.653, "bond_order": 0.58, "charge": -0.61, "hydrogen_bonds_accepted": 0, "angle_from_the_leaving_atom": 123}, {"atoms": "Si2–F4", "group": "F", "length_ang": 1.77, "bond_order": 0.43, "charge": -0.64, "hydrogen_bonds_accepted": 1, "angle_from_the_leaving_atom": 89}, {"atoms": "Si2–O7", "group": "OH", "length_ang": 1.659, "bond_order": 0.74, "charge": -0.94, "hydrogen_bonds_accepted": 0, "angle_from_the_leaving_atom": 121}]}, {"point": "saddle 1", "what": "Between the two ends of its descents, Si2–Si5 breaks.", "unstable_mode_per_cm": "148i", "that_mode_mostly_changes": ["Si2–Si5"], "free_energy_at_25_C_kJ_per_mol": {"ωB97M-V": -0.3, "PBE0-D3(BJ)": 4.7, "r²SCAN-D4": -0.3, "LC-ωPBE-D3(BJ)": 19.4, "CCSD(T)": 8.0, "ωB97M-V in C-PCM": -9.1}, "energy_without_thermal_terms_by_ωB97M-V_kJ_per_mol": -70.2, "centre": "Si2", "centre's_charge": 2.02, "centre's_neighbours": [{"atoms": "Si2–Si5", "group": "SiH₂(P), which leaves", "length_ang": 3.183, "bond_order": 0.22, "charge": -0.18}, {"atoms": "Si2–F1", "group": "F", "length_ang": 1.602, "bond_order": 0.63, "charge": -0.58, "hydrogen_bonds_accepted": 0, "angle_from_the_leaving_atom": 84}, {"atoms": "Si2–F3", "group": "F", "length_ang": 1.625, "bond_order": 0.6, "charge": -0.6, "hydrogen_bonds_accepted": 0, "angle_from_the_leaving_atom": 167}, {"atoms": "Si2–F4", "group": "F", "length_ang": 1.604, "bond_order": 0.63, "charge": -0.57, "hydrogen_bonds_accepted": 0, "angle_from_the_leaving_atom": 70}, {"atoms": "Si2–O7", "group": "OH", "length_ang": 1.592, "bond_order": 0.85, "charge": -0.94, "hydrogen_bonds_accepted": 0, "angle_from_the_leaving_atom": 87}]}, {"point": "intermediate 2", "what": "an intermediate with the bond broken and a new group on the centre", "molecules": "SiHOF₃ + SiH₄P⁻ + 3 H₂O", "free_energy_at_25_C_kJ_per_mol": {"ωB97M-V": -14.2, "PBE0-D3(BJ)": -13.2, "r²SCAN-D4": -17.7, "LC-ωPBE-D3(BJ)": 6.8, "CCSD(T)": -11.9, "ωB97M-V in C-PCM": -23.9}, "energy_without_thermal_terms_by_ωB97M-V_kJ_per_mol": -79.9, "centre": "Si2", "centre's_charge": 2.12, "centre's_neighbours": [{"atoms": "Si2–Si5", "group": "SiH₂(P), which leaves", "length_ang": 5.248, "bond_order": 0, "charge": -0.22}, {"atoms": "Si2–F1", "group": "F", "length_ang": 1.591, "bond_order": 0.65, "charge": -0.57, "hydrogen_bonds_accepted": 0, "angle_from_the_leaving_atom": 53}, {"atoms": "Si2–F3", "group": "F", "length_ang": 1.59, "bond_order": 0.65, "charge": -0.57, "hydrogen_bonds_accepted": 0, "angle_from_the_leaving_atom": 157}, {"atoms": "Si2–F4", "group": "F", "length_ang": 1.598, "bond_order": 0.63, "charge": -0.57, "hydrogen_bonds_accepted": 1, "angle_from_the_leaving_atom": 75}, {"atoms": "Si2–O8", "group": "OH", "length_ang": 1.574, "bond_order": 0.9, "charge": -0.95, "hydrogen_bonds_accepted": 0, "angle_from_the_leaving_atom": 90}]}, {"point": "saddle 2", "what": "Between the two ends of its descents, H18 moves from O9 to O10 and H20 moves from O10 to Si5.", "unstable_mode_per_cm": "329i", "that_mode_mostly_changes": ["O10–H18", "O9–H18"], "free_energy_at_25_C_kJ_per_mol": {"ωB97M-V": -15.8, "PBE0-D3(BJ)": -14.3, "r²SCAN-D4": -23.6, "LC-ωPBE-D3(BJ)": 4.9, "CCSD(T)": -11.1, "ωB97M-V in C-PCM": -22.5}, "energy_without_thermal_terms_by_ωB97M-V_kJ_per_mol": -74.8, "note": "By ωB97M-V, with the thermal terms, it lies under a neighbouring minimum, and so is no barrier from that side.", "centre": "Si2", "centre's_charge": 2.1, "centre's_neighbours": [{"atoms": "Si2–Si5", "group": "SiH₂(P), which leaves", "length_ang": 4.267, "bond_order": 0, "charge": -0.2}, {"atoms": "Si2–F1", "group": "F", "length_ang": 1.595, "bond_order": 0.64, "charge": -0.58, "hydrogen_bonds_accepted": 0, "angle_from_the_leaving_atom": 72}, {"atoms": "Si2–F3", "group": "F", "length_ang": 1.596, "bond_order": 0.65, "charge": -0.58, "hydrogen_bonds_accepted": 0, "angle_from_the_leaving_atom": 174}, {"atoms": "Si2–F4", "group": "F", "length_ang": 1.595, "bond_order": 0.64, "charge": -0.58, "hydrogen_bonds_accepted": 0, "angle_from_the_leaving_atom": 71}, {"atoms": "Si2–O9", "group": "OH", "length_ang": 1.571, "bond_order": 0.91, "charge": -0.97, "hydrogen_bonds_accepted": 1, "angle_from_the_leaving_atom": 74}], "other_changing_bonds": [{"atoms": "O9–H18", "length_ang": 1.143, "bond_order": 0.48}, {"atoms": "O10–H18", "length_ang": 1.281, "bond_order": 0.35}, {"atoms": "O10–H20", "length_ang": 1.024, "bond_order": 0.68}]}, {"point": "the products' complex", "molecules": "SiH₂O₂F₃⁻ + SiH₅P + 2 H₂O", "free_energy_at_25_C_kJ_per_mol": {"ωB97M-V": -181.1, "PBE0-D3(BJ)": -154.6, "r²SCAN-D4": -170.8, "LC-ωPBE-D3(BJ)": -168.2, "CCSD(T)": -176.7, "ωB97M-V in C-PCM": -185.9}, "energy_without_thermal_terms_by_ωB97M-V_kJ_per_mol": -252.0, "centre": "Si2", "centre's_charge": 2.0, "centre's_neighbours": [{"atoms": "Si2–Si5", "group": "SiH₃(P), which leaves", "length_ang": 4.445, "bond_order": 0, "charge": 0.56}, {"atoms": "Si2–F1", "group": "F", "length_ang": 1.645, "bond_order": 0.59, "charge": -0.61, "hydrogen_bonds_accepted": 0}, {"atoms": "Si2–F3", "group": "F", "length_ang": 1.716, "bond_order": 0.5, "charge": -0.66, "hydrogen_bonds_accepted": 0}, {"atoms": "Si2–F4", "group": "F", "length_ang": 1.691, "bond_order": 0.5, "charge": -0.66, "hydrogen_bonds_accepted": 0}, {"atoms": "Si2–O7", "group": "OH", "length_ang": 1.677, "bond_order": 0.69, "charge": -0.9, "hydrogen_bonds_accepted": 1}, {"atoms": "Si2–O9", "group": "OH", "length_ang": 1.676, "bond_order": 0.68, "charge": -0.88, "hydrogen_bonds_accepted": 1}], "imaginary_modes_counted_as_real_per_cm": ["18i"]}], "barrier": {"at_25_C_kJ_per_mol": {"ωB97M-V": 68.5, "PBE0-D3(BJ)": 67.3, "r²SCAN-D4": 64.9, "LC-ωPBE-D3(BJ)": 85.5, "CCSD(T)": 70.1, "ωB97M-V in C-PCM": 63.6}, "range_over_the_methods_kJ_per_mol": 21.9, "that_range_as_percent_of_ωB97M-V's_barrier": 32, "by_ωB97M-V_it_runs": "from intermediate 1 to saddle 1", "its_parts_by_ωB97M-V_kJ_per_mol": {"energy_in_a_vacuum": 44.3, "the_continuum": 32.0, "zero_point_energy": -7.2, "thermal_enthalpy": -0.4, "minus_T_times_entropy": -0.2}, "the_same_rise_by_the_structures'_B3LYP-D4_kJ_per_mol": 82.2}, "rates": [{"celsius": 25, "barrier_by_ωB97M-V_kJ_per_mol": 68.5, "log10_of_the_rate_per_second_with_1_mol_per_L_of_etchant": {"ωB97M-V": 0.8, "PBE0-D3(BJ)": 1.0, "r²SCAN-D4": 1.4, "LC-ωPBE-D3(BJ)": -2.2, "CCSD(T)": 0.5, "ωB97M-V in C-PCM": 1.7}}, {"celsius": 80, "barrier_by_ωB97M-V_kJ_per_mol": 68.6, "log10_of_the_rate_per_second_with_1_mol_per_L_of_etchant": {"ωB97M-V": 2.7, "PBE0-D3(BJ)": 2.9, "r²SCAN-D4": 3.3, "LC-ωPBE-D3(BJ)": 0.2, "CCSD(T)": 2.5, "ωB97M-V in C-PCM": 3.4}}], "another_path": {"mechanism": "associative: the centre takes a new group, and the bond breaks afterwards", "points": [{"point": "held point 2", "what": "No lower saddle was found for this part, in which Si2–O9 forms. In its place this is the structure relaxed with Si2–O9 held apart, from which DFT falls to the bonded side when it's let go.", "force_left_on_that_bond_eV_per_ang": 0.1, "free_energy_at_25_C_kJ_per_mol": {"ωB97M-V": 41.4, "PBE0-D3(BJ)": 44.5, "r²SCAN-D4": 37.8, "LC-ωPBE-D3(BJ)": 45.9, "CCSD(T)": 45.9, "ωB97M-V in C-PCM": 46.1}, "energy_without_thermal_terms_by_ωB97M-V_kJ_per_mol": -21.7, "centre": "Si2", "centre's_charge": 1.67, "centre's_neighbours": [{"atoms": "Si2–Si5", "group": "SiH₂(P), which leaves", "length_ang": 2.332, "bond_order": 0.91, "charge": 0.33}, {"atoms": "Si2–F1", "group": "F", "length_ang": 1.604, "bond_order": 0.65, "charge": -0.57, "hydrogen_bonds_accepted": 0, "angle_from_the_leaving_atom": 116}, {"atoms": "Si2–F3", "group": "F", "length_ang": 1.604, "bond_order": 0.64, "charge": -0.58, "hydrogen_bonds_accepted": 0, "angle_from_the_leaving_atom": 115}, {"atoms": "Si2–F4", "group": "F", "length_ang": 1.609, "bond_order": 0.64, "charge": -0.58, "hydrogen_bonds_accepted": 0, "angle_from_the_leaving_atom": 112}, {"atoms": "Si2–O9", "group": "OH₂", "length_ang": 3.367, "bond_order": 0, "charge": -0.86, "hydrogen_bonds_accepted": 0, "angle_from_the_leaving_atom": 69}]}, {"point": "intermediate 3", "what": "an adduct", "molecules": "Si₂H₆POF₃ + OH⁻ + 2 H₂O", "free_energy_at_25_C_kJ_per_mol": {"ωB97M-V": 19.4, "PBE0-D3(BJ)": 15.7, "r²SCAN-D4": 6.9, "LC-ωPBE-D3(BJ)": 18.2, "CCSD(T)": 28.5, "ωB97M-V in C-PCM": 14.3}, "energy_without_thermal_terms_by_ωB97M-V_kJ_per_mol": -47.7, "centre": "Si2", "centre's_charge": 1.65, "centre's_neighbours": [{"atoms": "Si2–Si5", "group": "SiH₂(P), which leaves", "length_ang": 2.338, "bond_order": 0.88, "charge": 0.29}, {"atoms": "Si2–F1", "group": "F", "length_ang": 1.64, "bond_order": 0.59, "charge": -0.6, "hydrogen_bonds_accepted": 0, "angle_from_the_leaving_atom": 125}, {"atoms": "Si2–F3", "group": "F", "length_ang": 1.639, "bond_order": 0.59, "charge": -0.6, "hydrogen_bonds_accepted": 0, "angle_from_the_leaving_atom": 123}, {"atoms": "Si2–F4", "group": "F", "length_ang": 1.696, "bond_order": 0.52, "charge": -0.64, "hydrogen_bonds_accepted": 0, "angle_from_the_leaving_atom": 92}, {"atoms": "Si2–O9", "group": "OH₂", "length_ang": 1.865, "bond_order": 0.44, "charge": -0.75, "hydrogen_bonds_accepted": 0, "angle_from_the_leaving_atom": 90}]}, {"point": "saddle 3", "what": "Between the two ends of its descents, H17 moves from O8 to O9 and H19 moves from O9 to O10.", "unstable_mode_per_cm": "224i", "that_mode_mostly_changes": ["O10–H19", "O9–H19"], "free_energy_at_25_C_kJ_per_mol": {"ωB97M-V": 17.6, "PBE0-D3(BJ)": 12.2, "r²SCAN-D4": 3.3, "LC-ωPBE-D3(BJ)": 14.8, "CCSD(T)": 26.5, "ωB97M-V in C-PCM": 15.4}, "energy_without_thermal_terms_by_ωB97M-V_kJ_per_mol": -50.3, "note": "By ωB97M-V, with the thermal terms, it lies under a neighbouring minimum, and so is no barrier from that side.", "centre": "Si2", "centre's_charge": 1.66, "centre's_neighbours": [{"atoms": "Si2–Si5", "group": "SiH₂(P), which leaves", "length_ang": 2.342, "bond_order": 0.88, "charge": 0.27}, {"atoms": "Si2–F1", "group": "F", "length_ang": 1.64, "bond_order": 0.59, "charge": -0.6, "hydrogen_bonds_accepted": 0, "angle_from_the_leaving_atom": 120}, {"atoms": "Si2–F3", "group": "F", "length_ang": 1.64, "bond_order": 0.59, "charge": -0.6, "hydrogen_bonds_accepted": 0, "angle_from_the_leaving_atom": 124}, {"atoms": "Si2–F4", "group": "F", "length_ang": 1.699, "bond_order": 0.52, "charge": -0.64, "hydrogen_bonds_accepted": 0, "angle_from_the_leaving_atom": 92}, {"atoms": "Si2–O8", "group": "OH₂", "length_ang": 1.862, "bond_order": 0.43, "charge": -0.76, "hydrogen_bonds_accepted": 0, "angle_from_the_leaving_atom": 94}], "other_changing_bonds": [{"atoms": "O8–H17", "length_ang": 1.052, "bond_order": 0.61}, {"atoms": "O9–H17", "length_ang": 1.466, "bond_order": 0.23}, {"atoms": "O9–H19", "length_ang": 1.102, "bond_order": 0.55}, {"atoms": "O10–H19", "length_ang": 1.367, "bond_order": 0.32}]}, "intermediate 1", "saddle 1", "intermediate 2", "saddle 2", "the products' complex"], "barrier_at_25_C_kJ_per_mol": {"ωB97M-V": 68.5, "PBE0-D3(BJ)": 67.3, "r²SCAN-D4": 64.9, "LC-ωPBE-D3(BJ)": 85.5, "CCSD(T)": 70.1, "ωB97M-V in C-PCM": 63.6}}, "net_reaction": {"about": "That bond's reaction with the neutral reagent, between separate molecules in the continuum with no explicit water, each at 1 mol/L but for water, which is pure. Against eight measured equilibria, ωB97M-V's net reactions are 28 kJ/mol (109%) too favourable for the four in which HF replaces a borate's OH, and 6 (47%) off on average for the rest.", "smiles": "F[Si](F)(F)[SiH2]P + O >> O[Si](F)(F)F + [SiH3]P", "free_energy_at_25_C_kJ_per_mol": {"ωB97M-V": -118.3, "PBE0-D3(BJ)": -100.6, "r²SCAN-D4": -116.1, "LC-ωPBE-D3(BJ)": -105.0, "CCSD(T)": -118.1, "ωB97M-V in C-PCM": -123.5}, "energy_without_thermal_terms_by_ωB97M-V_kJ_per_mol": -99.5}, "other_saddles_or_held_points": {"about": "These are the structures' own B3LYP-D4 energies, with no thermal terms, above the separate reactants. None is on the paths above.", "list": [{"between": ["intermediate 1", "an adduct"], "is_a_saddle": true, "energy_kJ_per_mol": -99.0, "changing_bonds_ang": ["Si–O 3.02"]}, {"between": ["the products' complex", "an intermediate with the bond broken and a new group on the centre"], "is_a_saddle": true, "energy_kJ_per_mol": -78.0, "changing_bonds_ang": ["Si–H 1.98", "O–H 1.12"]}, {"between": ["an intermediate with the bond broken and a new group on the centre", "an adduct"], "is_a_saddle": true, "energy_kJ_per_mol": -43.6, "changing_bonds_ang": ["Si–Si 3.38"]}, {"between": ["the products' complex", "intermediate 1"], "is_a_saddle": true, "energy_kJ_per_mol": -35.8, "changing_bonds_ang": ["Si–Si 3.27", "Si–O 1.84", "Si–H 2.36"]}, {"between": ["intermediate 1", "an intermediate with the bond broken and a new group on the centre"], "is_a_saddle": true, "energy_kJ_per_mol": -32.1, "changing_bonds_ang": ["Si–Si 3.46"]}]}, "starts_in_the_search": 7101, "series": ["SiF₃ bound to a substituted Si, in which what changes is the group that leaves", "SiF₃–SiH₂PH₂ with each etchant"], "structures_ang": {"the separate cluster": ["F 1.701 1.637 0.075", "Si 0.155 1.403 0.437", "F -0.658 2.142 -0.732", "F -0.099 2.301 1.743", "Si -0.391 -0.852 0.641", "P 0.024 -1.942 -1.301", "H 0.437 -1.407 1.738", "H -1.831 -0.932 0.984", "H 1.312 -1.366 -1.476", "H -0.649 -0.984 -2.107"], "held point 1": ["F 0.591 0.926 2.962", "Si 0.896 0.877 1.356", "F -0.005 2.123 0.883", "F 2.437 1.360 1.390", "Si 0.506 -1.336 0.766", "P 2.478 -2.416 0.415", "O -0.746 0.694 -2.559", "O -2.366 0.039 1.399", "O -2.618 1.118 -0.941", "O 1.402 1.020 -1.041", "H -0.319 -1.445 -0.455", "H -0.152 -2.040 1.894", "H 3.067 -1.984 1.635", "H 3.075 -1.397 -0.373", "H -0.808 -0.232 -2.833", "H -2.618 -0.891 1.317", "H -2.495 0.433 0.464", "H -1.563 0.847 -1.901", "H -3.485 0.972 -1.345", "H 2.113 0.460 -1.387", "H 0.613 0.870 -1.646"], "intermediate 1": ["F -2.803 2.002 -0.212", "Si -1.580 1.163 0.657", "F -2.382 1.484 2.067", "F -0.403 0.258 1.620", "Si -1.957 -0.771 -0.624", "P -0.375 -0.716 -2.271", "O -0.442 2.279 0.194", "O 2.255 1.863 0.588", "O 1.229 -1.887 1.577", "O 2.571 -0.653 -0.498", "H -3.319 -0.862 -1.221", "H -1.710 -2.045 0.107", "H -0.909 0.404 -2.960", "H -0.944 -1.692 -3.133", "H 0.570 -1.159 1.627", "H 2.519 1.787 1.517", "H 0.495 2.088 0.435", "H 0.722 -2.662 1.294", "H 1.888 -0.661 -1.196", "H 2.419 0.964 0.205", "H 2.159 -1.182 0.228"], "saddle 1": ["F -2.333 0.922 1.883", "Si -1.233 -0.176 2.267", "F -1.379 -0.125 3.884", "F -1.752 -1.678 2.054", "Si -1.334 -0.859 -0.841", "P 0.593 -2.146 -0.904", "O 0.313 0.141 2.053", "O 1.413 1.708 0.331", "O -1.047 2.543 -0.629", "O 2.803 0.221 -1.535", "H -1.218 -0.366 -2.277", "H -2.427 -1.889 -1.061", "H 0.256 -3.307 -1.652", "H 0.517 -2.775 0.365", "H -1.329 1.601 -0.552", "H 1.919 1.222 -0.364", "H 0.721 0.705 1.309", "H -1.123 2.743 -1.575", "H 2.299 -0.617 -1.402", "H 0.639 2.113 -0.125", "H 3.702 0.019 -1.229"], "intermediate 2": ["F -2.201 1.321 1.079", "Si -2.793 -0.032 0.485", "F -4.356 0.002 0.775", "F -2.647 0.118 -1.098", "Si 2.023 1.922 -0.243", "P 1.499 0.975 1.819", "O 0.040 0.415 -2.462", "O -2.160 -1.348 1.073", "O 0.890 -2.044 -1.621", "O 0.265 -1.977 1.010", "H 3.392 1.256 -0.339", "H 2.523 3.298 0.184", "H 0.382 1.772 2.180", "H 2.383 1.545 2.777", "H -0.883 0.513 -2.175", "H 0.389 -2.724 -2.096", "H -1.144 -1.607 1.043", "H 0.559 -1.179 -1.978", "H 0.564 0.993 -1.831", "H 0.524 -2.024 0.049", "H 0.751 -1.195 1.368"], "saddle 2": ["F -0.988 -1.705 2.807", "Si -1.585 -0.371 2.169", "F -2.985 -0.134 2.898", "F -0.655 0.809 2.704", "Si 2.350 -0.916 0.612", "P 2.524 1.418 0.367", "O -1.241 1.808 -1.048", "O -0.367 0.036 -2.969", "O -1.736 -0.416 0.605", "O -0.395 -1.738 -0.920", "H 3.814 -1.213 0.297", "H 2.511 -0.896 2.130", "H 1.208 1.728 0.815", "H 2.162 1.492 -1.009", "H -0.435 2.214 -0.693", "H -1.057 -0.094 -3.637", "H -0.705 0.757 -2.381", "H -1.126 -1.068 -0.109", "H -1.460 1.102 -0.402", "H 0.529 -1.632 -0.493", "H -0.362 -1.181 -1.746"], "the products' complex": ["F -0.320 3.225 -1.967", "Si -0.126 2.023 -0.862", "F 0.512 1.023 -2.101", "F -0.758 3.033 0.339", "Si 1.262 -2.187 -0.529", "P -0.845 -2.327 -1.360", "O 1.312 1.938 -0.005", "O -1.613 -0.050 1.954", "O -1.397 0.960 -0.607", "O 0.905 1.034 2.656", "H 1.788 -3.497 -0.067", "H 2.149 -1.660 -1.594", "H -1.345 -3.173 -0.335", "H -0.568 -3.374 -2.279", "H 1.984 1.385 -0.431", "H 1.245 -1.243 0.613", "H -1.615 0.332 1.044", "H 1.133 1.389 1.771", "H -1.367 0.160 -1.161", "H -2.356 0.377 2.406", "H 0.020 0.632 2.513"], "held point 2": ["F -0.812 -1.393 1.026", "Si 0.274 -0.553 1.854", "F -0.433 0.849 2.179", "F 0.332 -1.287 3.284", "Si 2.389 -0.373 0.887", "P 3.280 1.683 1.211", "O -2.599 1.205 -0.530", "O -0.206 -1.152 -2.394", "O 0.153 1.230 -1.000", "O -2.674 -1.071 -1.708", "H 2.308 -0.723 -0.546", "H 3.247 -1.361 1.590", "H 3.109 1.642 2.622", "H 2.079 2.396 0.960", "H -2.830 1.040 0.395", "H 0.183 -1.909 -1.932", "H -1.212 -1.164 -2.143", "H 0.152 0.390 -1.515", "H -0.798 1.336 -0.765", "H -2.681 0.287 -1.001", "H -3.262 -1.070 -2.476"], "intermediate 3": ["F -0.725 -1.503 1.444", "Si 0.333 -0.258 1.585", "F -0.371 1.088 2.202", "F 0.795 -0.762 3.137", "Si 2.543 -0.300 0.822", "P 3.540 1.711 1.223", "O -2.654 1.029 -0.518", "O -0.269 -1.142 -2.140", "O -0.223 0.376 -0.079", "O -2.751 -0.717 -2.330", "H 2.643 -0.544 -0.641", "H 3.358 -1.327 1.524", "H 3.120 1.786 2.580", "H 2.458 2.488 0.726", "H -3.259 0.757 0.188", "H -0.143 -2.080 -1.931", "H -1.305 -1.012 -2.281", "H -0.129 -0.268 -0.877", "H -1.201 0.701 -0.157", "H -2.767 0.316 -1.291", "H -2.992 -0.339 -3.187"], "saddle 3": ["F -1.172 2.539 -0.670", "Si -0.020 1.578 -1.332", "F -0.245 1.134 -2.895", "F 0.864 2.943 -1.822", "Si 1.753 0.813 -0.007", "P 1.762 1.870 2.013", "O -1.601 -0.565 1.547", "O -1.136 0.149 -0.904", "O -0.428 -2.193 -1.460", "O -0.690 -2.871 0.897", "H 1.686 -0.644 0.276", "H 3.068 1.104 -0.638", "H 0.372 1.698 2.259", "H 1.619 3.177 1.471", "H -1.008 -0.138 2.183", "H -1.354 0.003 0.079", "H -0.848 -0.807 -1.235", "H -1.079 -2.681 -1.985", "H -0.524 -2.554 -0.422", "H -1.202 -1.504 1.371", "H 0.183 -3.050 1.274"]}, "run_times": ["search by a learned potential (OrbMol-v2) plus a model of solvation, 2 runs (11 to 21 atoms): 298 to 875 s each on 16 vCPUs (AMD EPYC).", "convergence of saddles, with the descents to their ends, by B3LYP-D4 in C-PCM water, in PySCF, 10 runs (21 atoms): 164 to 1,085 s each on 8 vCPUs (AMD EPYC, Intel Xeon).", "relaxation of the lowest candidates by B3LYP-D4 in C-PCM water, in PySCF, 7 runs (21 atoms): 35 to 1,467 s each on 8 vCPUs (AMD EPYC, Intel Xeon).", "vibrations by B3LYP-D4 in C-PCM water, in PySCF, 9 runs (21 atoms): 389 to 557 s each on 16 vCPUs (AMD EPYC, Intel Xeon).", "def2-TZVPD single points in PySCF, in four functionals in SMD water, and in ωB97M-V also in C-PCM and a vacuum, 17 runs (3 to 21 atoms): 18 to 836 s each on 4 vCPUs (AMD EPYC, Intel Xeon).", "search by a learned potential (OrbMol-v2) plus a model of solvation, 4 runs (3 to 10 atoms): 10 to 93 s each on 4 vCPUs (AMD EPYC).", "relaxation of the lowest candidates by B3LYP-D4 in C-PCM water, in PySCF, 5 runs (3 to 11 atoms): 16 to 108 s each on 4 vCPUs (AMD EPYC).", "vibrations by B3LYP-D4 in C-PCM water, in PySCF, 5 runs (3 to 11 atoms): 7 to 154 s each on 4 vCPUs (AMD EPYC)."]}